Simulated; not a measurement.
{"material": "amorphous SiO₂/largely crystalline HfO₂ with an oxide layer of 50% Po and 50% Ta", "family": "dipole layers between amorphous silica and largely crystalline hafnia", "design": {"dopant": "Po", "codopant": "Ta", "share": 50}, "added_cations_1e14_per_cm2": {"Po": 3.63, "Ta": 3.63}, "method": "Learned potentials made this structure. NEP89 quenched the two films, and PET-MAD relaxed them, and then, with every mass set to 25 u, melted the middle of the stack at 5000 K, held it at 3200 K for 4.5 ps, cooled it to 1400 K in 9 ps and then to 100 K, and relaxed it. r²SCAN at 500 eV (PAW, Γ point, dipole correction) then relaxed it for up to 12 steps, towards 0.12 eV/Å. Atoms tagged 0 stayed where the potentials put them, and those tagged 2 moved as one body. The undoped stacks' and crystalline oxides' values were calculated beforehand in the DFT code, with the same PAW files. A threshold shift is the vacuum step of a blank, which is the same stack with a layer of HfO₂, less this stack's.", "check_against_measurements": "This method missed its check: for six elements, differences between mean shifts were 0.32 V off, where 0.25 was allowed and predicting no change gives 0.44. That supports a large change's direction, and not its size. The other quantities are unchecked. No measured shift was compared for Po.", "limits": "There is no silicon channel, gate metal or fixed charge, and the layer was put at the interface by hand. The potentials have no explicit long-range electrostatics. PET-MAD's energies favour large dipoles more than r²SCAN's do, so it probably exaggerates differences between layers. The slab's free faces can set its gap. The melt's height is fixed by an assumed volume for each oxide, which the added thickness mostly repeats.", "note": "This is one small glass. Its step scatters from glass to glass by 0.6 to 1.2 V, depending on the layer, so only the mean of many is a prediction. A state's shares are as the DFT code divides it among the atoms, and another division would give other shares.", "zero_of_the_shifts": "The blank only adds HfO₂ to HfO₂, which should shift nothing, yet its vacuum step lies 0.26 ± 0.05 V from that of the stack with no layer, for an unknown cause. So the zero of these shifts is unsure by about that much, and those from the blank were mostly more negative than the measured ones.", "threshold_shift_of_all_cells_V": {"mean": -0.796, "standard_error": 0.076, "cells": 125, "mean_from_the_stack_with_no_layer": -0.512}, "r2SCAN": {"vacuum_step_hafnia_less_silica_eV": -0.588, "slab_gap_eV": 2.335, "highest_filled_state_shares": {"O": 0.95, "Si": 0.0, "Hf": 0.05, "Po": 0.0, "Ta": 0.0}, "lowest_empty_state_shares": {"O": 0.48, "Si": 0.01, "Hf": 0.02, "Po": 0.46, "Ta": 0.02}, "threshold_shift_V": -0.467, "largest_force_left_eV_per_angstrom": 0.083, "dopants": {"Po": {"effective_coordination_number": 3.73, "oxygen_bond_angstrom": 2.086, "share_of_its_oxygens_on_Si": 0.2, "share_of_its_oxygens_on_Hf": 0.6}, "Ta": {"effective_coordination_number": 5.02, "oxygen_bond_angstrom": 1.933, "share_of_its_oxygens_on_Si": 0.18, "share_of_its_oxygens_on_Hf": 0.68}}, "Si_O_Si_bridges": 43, "oxygens_on_one_Si": 10, "O_O_bonds": 0}, "structure_from_the_learned_potentials": {"cell_angstrom": [10.5, 10.5, 30.0], "elements": "O Si O O O Si Si Si Si O O Si O O Si O O Si O O O Si O O O O O Si Si Si O O O O O Si O Si O Si O O O Si Si O O O Si Si O O Si O Si O O O O O O Si O O Si O O O O O O Si Hf O O Hf O Hf O Hf O O Hf O Hf O O O O O Hf Hf Hf O O Hf O O O Hf O Hf O Hf O O O O Hf Hf Hf Hf O Hf O O O Hf O O O O O Hf O Hf O O O O Hf O O O O Hf O O O O O Hf O O O O O O O O Po Po O Po Po Ta O O O O O Ta O Ta O O O O Ta O", "tags": "00010110100001111010110111100011010001011100000110011110100001100101011122221121112222111111222122112222111122111222211221212211111221112122221111111111111111111111111111", "positions_angstrom": [[9.705, 2.914, 5.459], [5.353, 4.503, 6.87], [2.316, 9.972, 5.984], [4.345, 1.835, 9.865], [0.91, 6.389, 7.8], [8.349, 2.124, 15.692], [6.334, 3.466, 12.194], [0.956, 6.766, 6.2], [9.018, 9.577, 10.966], [6.154, 0.969, 8.065], [7.594, 1.298, 5.897], [10.492, 2.656, 8.609], [0.578, 3.699, 7.514], [6.172, 6.38, 9.918], [3.876, 1.994, 11.416], [1.521, 7.241, 10.218], [1.734, 10.161, 10.555], [9.18, 1.547, 6.236], [5.347, 10.003, 10.21], [6.654, 5.392, 6.49], [0.632, 4.412, 11.992], [4.736, 9.688, 11.704], [1.204, 1.643, 8.987], [3.61, 8.525, 11.57], [4.524, 5.24, 19.862], [4.786, 2.977, 12.406], [0.224, 7.544, 15.542], [7.882, 5.614, 7.496], [3.874, 9.891, 6.52], [2.011, 6.292, 8.985], [1.615, 8.692, 13.448], [6.354, 3.634, 10.603], [5.508, 2.968, 6.353], [10.188, 8.691, 11.617], [10.183, 0.298, 5.886], [0.75, 9.684, 6.449], [4.953, 0.424, 5.818], [8.052, 5.583, 12.401], [9.308, 1.839, 7.834], [2.171, 4.407, 11.429], [9.73, 0.137, 9.964], [2.49, 2.809, 11.408], [0.666, 5.363, 5.377], [6.073, 1.426, 6.5], [3.725, 6.947, 6.683], [9.153, 5.271, 6.651], [5.13, 4.514, 8.491], [2.248, 4.91, 9.86], [9.956, 3.405, 11.537], [10.303, 4.247, 6.192], [4.221, 5.457, 6.225], [9.957, 3.302, 9.949], [0.744, 0.144, 9.378], [9.84, 2.001, 12.342], [6.297, 4.787, 9.527], [3.804, 10.355, 8.084], [8.163, 8.432, 15.001], [2.442, 7.147, 5.747], [4.506, 8.368, 6.445], [0.769, 9.697, 8.082], [0.193, 8.203, 5.983], [7.581, 7.234, 9.803], [8.31, 6.524, 11.105], [7.91, 7.113, 8.146], [4.909, 0.551, 9.034], [9.712, 9.587, 16.709], [7.689, 4.542, 8.717], [3.924, 0.56, 12.136], [3.37, 6.848, 8.279], [4.53, 10.424, 18.375], [8.616, 4.149, 11.938], [8.473, 1.304, 12.918], [0.966, 6.576, 24.184], [0.957, 2.573, 22.616], [0.966, 5.099, 22.8], [4.464, 1.322, 24.197], [9.636, 9.108, 20.998], [6.2, 9.222, 18.765], [2.715, 5.425, 24.616], [2.702, 0.15, 19.233], [7.154, 6.135, 19.829], [6.833, 2.368, 16.081], [6.213, 3.985, 23.09], [6.216, 0.173, 24.623], [0.962, 1.318, 24.196], [7.962, 10.352, 22.802], [0.799, 9.883, 19.063], [8.834, 6.115, 13.683], [5.115, 7.326, 15.012], [5.589, 10.366, 15.804], [5.44, 1.402, 17.089], [4.273, 3.131, 20.493], [7.964, 6.574, 24.187], [4.46, 7.822, 22.609], [0.964, 10.354, 22.795], [9.934, 3.188, 18.438], [2.712, 2.615, 24.571], [7.959, 2.575, 22.611], [2.74, 9.077, 20.764], [9.271, 0.087, 18.42], [6.216, 7.864, 24.564], [7.963, 1.323, 24.195], [4.465, 10.35, 22.808], [2.714, 3.983, 23.095], [0.123, 7.468, 18.358], [1.96, 1.539, 17.89], [2.182, 6.636, 20.285], [6.178, 3.733, 20.947], [6.213, 9.236, 23.092], [9.713, 9.239, 23.081], [4.756, 6.852, 16.885], [6.232, 8.894, 14.731], [3.25, 1.452, 20.471], [4.464, 6.569, 24.192], [2.707, 7.867, 24.562], [9.706, 2.619, 24.573], [7.959, 7.824, 22.602], [0.84, 8.28, 20.278], [2.859, 7.747, 17.308], [9.715, 5.43, 24.614], [4.463, 5.098, 22.801], [6.592, 8.024, 17.075], [9.714, 7.87, 24.552], [4.125, 7.034, 20.539], [4.46, 2.571, 22.611], [2.712, 9.236, 23.087], [10.069, 6.56, 20.705], [2.513, 4.057, 21.024], [8.322, 8.629, 18.795], [6.402, 8.776, 20.751], [8.697, 7.77, 16.832], [9.715, 0.175, 24.612], [6.214, 5.423, 24.615], [5.828, 5.288, 17.456], [2.087, 3.356, 14.474], [8.236, 7.573, 20.602], [2.709, 0.173, 24.615], [9.954, 3.929, 20.86], [7.963, 5.102, 22.799], [0.966, 7.824, 22.598], [6.211, 2.616, 24.566], [9.712, 3.987, 23.096], [8.784, 3.456, 14.842], [8.592, 0.968, 14.517], [3.311, 5.507, 15.976], [6.543, 4.982, 12.809], [0.538, 3.427, 16.53], [9.151, 5.758, 16.554], [3.034, 5.24, 12.531], [7.872, 8.781, 10.123], [0.006, 9.434, 14.647], [10.093, 4.973, 14.933], [7.182, 0.419, 18.262], [3.798, 4.373, 14.356], [1.356, 6.496, 17.107], [1.906, 2.09, 16.103], [8.105, 3.843, 18.53], [1.288, 0.535, 15.262], [0.91, 4.653, 18.753], [3.827, 2.255, 16.094], [5.806, 9.299, 12.822], [1.702, 8.564, 11.563], [5.238, 2.836, 18.703], [6.459, 4.528, 19.075], [4.75, 7.738, 18.854], [9.235, 1.723, 16.996], [7.149, 2.192, 12.733], [8.298, 10.404, 12.16], [0.87, 5.059, 20.572], [9.882, 1.594, 19.483]]}, "structure_after_r2SCAN": {"cell_angstrom": [10.5, 10.5, 30.0], "elements": "O Si O O O Si Si Si Si O O Si O O Si O O Si O O O Si O O O O O Si Si Si O O O O O Si O Si O Si O O O Si Si O O O Si Si O O Si O Si O O O O O O Si O O Si O O O O O O Si Hf O O Hf O Hf O Hf O O Hf O Hf O O O O O Hf Hf Hf O O Hf O O O Hf O Hf O Hf O O O O Hf Hf Hf Hf O Hf O O O Hf O O O O O Hf O Hf O O O O Hf O O O O Hf O O O O O Hf O O O O O O O O Po Po O Po Po Ta O O O O O Ta O Ta O O O O Ta O", "tags": "00010110100001111010110111100011010001011100000110011110100001100101011122221121112222111111222122112222111122111222211221212211111221112122221111111111111111111111111111", "positions_angstrom": [[9.705, 2.914, 5.459], [5.353, 4.503, 6.87], [2.316, 9.972, 5.984], [4.353, 1.842, 9.866], [0.91, 6.389, 7.8], [8.316, 2.302, 15.61], [6.306, 3.493, 12.182], [0.956, 6.766, 6.2], [9.031, 9.589, 10.947], [6.154, 0.969, 8.065], [7.594, 1.298, 5.897], [10.492, 2.656, 8.609], [0.578, 3.699, 7.514], [6.152, 6.416, 9.884], [3.865, 2.017, 11.41], [1.541, 7.235, 10.224], [1.752, 10.148, 10.545], [9.18, 1.547, 6.236], [5.338, 10.005, 10.205], [6.654, 5.392, 6.49], [0.651, 4.483, 11.958], [4.731, 9.726, 11.707], [1.204, 1.643, 8.987], [3.629, 8.54, 11.614], [4.499, 5.548, 19.741], [4.779, 2.979, 12.425], [0.194, 7.717, 15.509], [7.882, 5.614, 7.496], [3.874, 9.891, 6.52], [2.011, 6.292, 8.985], [1.559, 8.803, 13.43], [6.324, 3.686, 10.606], [5.508, 2.968, 6.353], [10.196, 8.679, 11.566], [10.183, 0.298, 5.886], [0.75, 9.684, 6.449], [4.953, 0.424, 5.818], [8.033, 5.624, 12.39], [9.308, 1.839, 7.834], [2.196, 4.449, 11.406], [9.739, 0.16, 9.956], [2.488, 2.84, 11.399], [0.666, 5.363, 5.377], [6.073, 1.426, 6.5], [3.725, 6.947, 6.683], [9.153, 5.271, 6.651], [5.13, 4.514, 8.491], [2.248, 4.898, 9.82], [9.978, 3.474, 11.519], [10.303, 4.247, 6.192], [4.221, 5.457, 6.225], [9.957, 3.33, 9.935], [0.755, 0.143, 9.378], [9.863, 2.067, 12.326], [6.293, 4.821, 9.514], [3.804, 10.355, 8.084], [8.233, 8.619, 14.925], [2.442, 7.147, 5.747], [4.506, 8.368, 6.445], [0.769, 9.697, 8.082], [0.193, 8.203, 5.983], [7.559, 7.272, 9.785], [8.266, 6.558, 11.09], [7.91, 7.113, 8.146], [4.909, 0.551, 9.034], [9.704, 9.802, 16.626], [7.689, 4.542, 8.717], [3.885, 0.582, 12.122], [3.37, 6.848, 8.279], [4.537, 10.694, 18.298], [8.636, 4.216, 11.917], [8.491, 1.367, 12.872], [0.904, 6.841, 24.052], [0.896, 2.839, 22.484], [0.904, 5.364, 22.669], [4.402, 1.587, 24.065], [9.569, 9.376, 20.845], [6.178, 9.465, 18.62], [2.654, 5.69, 24.485], [2.708, 0.381, 19.142], [7.219, 6.394, 19.559], [6.791, 2.576, 15.94], [6.152, 4.25, 22.958], [6.154, 0.438, 24.491], [0.901, 1.584, 24.064], [7.9, 10.617, 22.67], [0.801, 10.123, 18.939], [8.798, 6.219, 13.652], [5.102, 7.57, 14.894], [5.546, 10.594, 15.738], [5.388, 1.663, 16.991], [4.214, 3.415, 20.367], [7.903, 6.84, 24.055], [4.399, 8.088, 22.477], [0.902, 10.619, 22.663], [9.857, 3.458, 18.392], [2.651, 2.88, 24.439], [7.898, 2.84, 22.479], [2.727, 9.304, 20.643], [9.25, 0.335, 18.333], [6.155, 8.13, 24.432], [7.902, 1.588, 24.063], [4.403, 10.615, 22.676], [2.652, 4.248, 22.963], [0.057, 7.712, 18.236], [2.093, 1.691, 17.685], [2.13, 6.901, 20.054], [6.13, 4.016, 20.793], [6.152, 9.502, 22.96], [9.652, 9.504, 22.949], [4.702, 7.088, 16.742], [6.271, 9.109, 14.722], [3.165, 1.746, 20.338], [4.403, 6.835, 24.06], [2.646, 8.133, 24.43], [9.645, 2.884, 24.441], [7.898, 8.09, 22.47], [0.79, 8.541, 20.16], [2.809, 8.041, 17.119], [9.654, 5.695, 24.483], [4.402, 5.364, 22.67], [6.588, 8.263, 16.925], [9.653, 8.135, 24.42], [4.067, 7.353, 20.394], [4.399, 2.836, 22.48], [2.651, 9.501, 22.955], [10.02, 6.828, 20.607], [2.47, 4.36, 20.89], [8.282, 8.885, 18.681], [6.318, 8.972, 20.604], [8.712, 7.95, 16.8], [9.654, 0.44, 24.48], [6.153, 5.688, 24.483], [5.76, 5.516, 17.289], [2.019, 3.597, 14.368], [8.187, 7.828, 20.49], [2.648, 0.438, 24.484], [9.882, 4.192, 20.666], [7.902, 5.367, 22.667], [0.905, 8.089, 22.466], [6.149, 2.881, 24.434], [9.651, 4.252, 22.964], [8.814, 3.595, 14.743], [8.561, 1.089, 14.486], [3.281, 5.725, 15.843], [6.541, 4.993, 12.819], [0.529, 3.626, 16.476], [9.132, 5.918, 16.517], [3.093, 5.29, 12.454], [7.858, 8.819, 10.116], [-0.077, 9.593, 14.6], [10.054, 5.14, 14.907], [7.152, 0.68, 18.144], [3.802, 4.467, 14.355], [1.35, 6.748, 17.037], [1.855, 2.302, 15.956], [7.983, 3.986, 18.391], [1.181, 0.781, 15.116], [0.845, 4.913, 18.642], [3.827, 2.589, 15.862], [5.855, 9.438, 12.799], [1.718, 8.567, 11.572], [5.139, 3.112, 18.558], [6.396, 4.798, 18.932], [4.704, 8.006, 18.689], [9.203, 1.949, 16.918], [7.156, 2.214, 12.638], [8.379, 10.426, 12.181], [0.813, 5.332, 20.459], [9.925, 1.831, 19.37]]}, "run_times": ["melt and quench of 2 cells with the learned potential PET-MAD, 64 runs (170 atoms): 2,126 to 9,686 s each on 4 vCPUs (AMD EPYC, Intel Xeon).", "r²SCAN relaxation, 126 runs (170 atoms): 477 to 2,727 s each on 16 vCPUs (AMD EPYC, Intel Xeon).", "HSE06 single point, 4 runs (170 atoms): 732 to 1,342 s each on 16 vCPUs (AMD EPYC, Intel Xeon)."]}